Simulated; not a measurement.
{"formula": "SrRuPdAs2", "space_group": "I-4m2", "property": "electric field gradients and quadrupole couplings", "method": {"name": "r²SCAN", "program": "dft", "known_error": "In our tests on 74 crystals, none a known magnet or with a U, 83 quadrupole couplings lay typically 10% from the measured ones, but small ones can be far off, and in four salts with nearly degenerate d orbitals Fe's Mössbauer splittings were mostly 1.6 to 3 times too large."}, "notes": ["The gradients are for atoms at rest. Vzz is the tensor's principal value of largest size. A coupling is the size of eQVzz/h, for the isotope's tabulated quadrupole moment Q (Stone, IAEA, INDC(NDS)-0833, 2021).", "The gradients are those of the magnetic state, whose order, uneven filling of the orbitals or slight distortion can give a site a gradient or an asymmetry that the structure's symmetry forbids. Where it makes a site's atoms differ, the largest is given. An NQR line leaves out the hyperfine field of that order, which would split it."], "caution": "Some of these results are doubtful; see the notes after them.", "structure": {"cell": {"a": 4.067, "c": 12.284}, "sites": [["Sr", "2a", 0, 0, 0], ["Ru", "2c", 0, 0.5, 0.25], ["Pd", "2d", 0, 0.5, 0.75], ["As", "4e", 0, 0, 0.364]], "relaxed_in": "r²SCAN", "starting_structure": "a calculated one from the Alexandria database"}, "values": {"sites": {"Sr": {"Vzz_1e21_V_per_m2": -1.84, "asymmetry": 0.0, "isotope": "87Sr", "quadrupole_coupling_size_MHz": 13.6, "highest_NQR_line_MHz": 2.27}, "Ru": {"Vzz_1e21_V_per_m2": -1.99, "asymmetry": 0.0, "isotope": "101Ru", "quadrupole_coupling_size_MHz": 22.2, "highest_NQR_line_MHz": 6.65}, "Pd": {"Vzz_1e21_V_per_m2": null}, "As": {"Vzz_1e21_V_per_m2": 4.59, "asymmetry": 0.07, "Vzz_axis": "at right angles to c", "isotope": "75As", "quadrupole_coupling_size_MHz": 34.5, "highest_NQR_line_MHz": 17.3}}}, "ground_state": {"method": "r²SCAN", "program": "dft", "energy_above_hull_meV_per_atom": 99, "magnetic_order": "ferromagnetic", "kind_of_order_is_decided_in_this_method": false}, "notes_on_the_results": {"notes": ["In 10²¹ V/m², Vzz comes out as +4.1 (asymmetry 0.00) at Pd. That isn't given as a value, since it's what is left of large parts that cancel, on which our codes have disagreed.", "Among the atoms of As, Vzz lies along 2 different directions.", "By Löwdin's projections, As's p orbital along the axis of Vzz holds 1.20 electrons, and the two across it 1.20 each on average. These counts move charge from anions to cations, so they compare only between sites with like neighbours, and to about 0.03 electron. In our tests an imbalance of under 0.2 electron followed the gradient poorly.", "At Sr and Ru, a coarser mesh of k-points may change the gradient by up to a quarter, or by 0.04 × 10²¹ V/m² where it is small.", "The remaining notes are on the crystal's structure and ground state.", "The magnetic order is undecided, since the lowest states are too close to rank with confidence. DFT often gives a metal weak moments that the real one lacks, so this one's may not be real."]}, "run_times": {"this_property": ["r²SCAN single point with electric field gradients (5 atoms, 4,000 k-points, spin-polarised): 77 s on 16 vCPUs (AMD EPYC).", "r²SCAN single point with electric field gradients (5 atoms, 1,944 k-points, spin-polarised): 3.5 min on 4 vCPUs (Intel Xeon).", "r²SCAN single point (5 atoms, 864 k-points, spin-polarised): 2.1 min on 4 vCPUs (Intel Xeon).", "Together these used 43 vCPU-minutes."]}}